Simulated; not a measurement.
{"material": "amorphous Ge₃₈In₁₂Te₅₀", "nominal_atomic_percent": {"Ge": 38.0, "In": 12.0, "Te": 50.0}, "how_its_cells_were_made": "A learned potential (a NEP) cooled 6 melts of about 100 atoms (starting temperature 1200 K) at 0.7 to 2.1 K/ps, under 0.3 GPa, and another, PET-MAD, annealed them. VASP, in r²SCAN+rVV10 without spin, then relaxed each glass's atoms and volume at 0 K. The melts were cooled under a load, which was chosen to bring six trial glasses near their measured densities. So fast a quench leaves more disorder than a real glass has, and the composition may really crystallise or unmix.", "cell": "Number 6 of 6. One cell's values scatter about the glass's.", "atoms_in_the_cell": {"Ge": 38, "In": 12, "Te": 50}, "structure": {"method": "A learned potential's quench, last relaxed in r²SCAN+rVV10 by our DFT code.", "cubic_cell_side_angstrom": 14.562, "positions_angstrom": {"Ge": [[13.32, 2.51, 5.75], [13.45, 5.5, 2.24], [4.84, 12.22, 4.62], [6.7, 10.0, 1.98], [8.99, 10.71, 9.96], [5.98, 8.59, 5.7], [11.41, 10.75, 9.41], [12.59, 11.34, 13.69], [3.17, 2.63, 13.83], [13.03, 6.33, 4.61], [11.39, 13.12, 8.56], [6.94, 1.14, 5.2], [9.8, 3.67, 4.42], [10.1, 12.17, 1.66], [3.75, 1.18, 7.16], [4.9, 11.59, 8.76], [2.79, 4.79, 5.97], [6.41, 7.7, 10.01], [12.48, 10.14, 11.51], [13.27, 9.46, 6.28], [4.23, 9.58, 1.77], [7.47, 0.97, 13.13], [7.5, 2.5, 2.75], [9.3, 7.85, 7.6], [5.62, 2.37, 14.29], [10.49, 1.6, 10.43], [7.42, 2.39, 7.34], [10.71, 13.69, 11.06], [1.24, 8.79, 13.17], [12.63, 13.47, 5.07], [2.59, 8.0, 8.67], [7.2, 6.67, 14.27], [12.07, 7.69, 11.83], [3.22, 1.89, 3.04], [0.93, 13.38, 2.67], [11.62, 8.73, 8.03], [13.88, 1.36, 1.88], [2.01, 8.82, 4.38]], "In": [[3.74, 4.23, 9.7], [3.31, 6.72, 12.66], [10.47, 3.73, 14.17], [6.6, 11.68, 12.52], [14.25, 1.91, 11.88], [9.03, 13.83, 4.06], [3.41, 12.38, 1.63], [13.45, 9.58, 2.32], [3.23, 4.82, 2.78], [7.3, 5.01, 7.34], [0.69, 11.37, 7.53], [1.84, 12.52, 11.42]], "Te": [[12.69, 6.85, 9.44], [4.65, 6.33, 7.55], [1.67, 3.14, 7.74], [7.27, 10.85, 4.38], [8.23, 7.92, 1.86], [11.07, 9.8, 0.63], [3.85, 10.46, 6.48], [2.16, 14.55, 4.7], [6.14, 4.49, 1.24], [1.62, 6.11, 10.42], [8.82, 6.09, 9.5], [4.04, 9.48, 10.42], [1.79, 0.78, 0.55], [9.85, 1.66, 7.87], [7.55, 12.18, 0.64], [10.53, 5.1, 2.24], [11.39, 1.38, 3.97], [11.54, 13.6, 14.44], [4.5, 7.58, 3.57], [0.49, 11.0, 0.06], [9.09, 1.36, 0.75], [13.87, 13.72, 11.67], [2.73, 13.3, 8.85], [5.63, 5.41, 11.65], [0.17, 11.31, 4.27], [5.09, 8.46, 14.09], [13.85, 7.08, 13.58], [7.55, 9.82, 7.97], [10.49, 12.18, 6.2], [10.15, 6.48, 13.14], [13.24, 3.03, 14.3], [0.19, 3.45, 3.54], [8.68, 3.01, 11.78], [12.57, 3.12, 10.06], [11.7, 4.72, 6.23], [13.63, 14.05, 7.54], [5.47, 0.72, 1.91], [8.37, 6.74, 5.37], [0.45, 7.28, 6.2], [2.11, 4.89, 14.51], [4.82, 3.0, 5.18], [11.56, 8.53, 4.33], [0.98, 7.64, 2.16], [5.57, 1.87, 9.19], [4.09, 12.86, 13.17], [7.99, 9.25, 11.93], [8.0, 13.13, 10.4], [5.91, 13.71, 6.57], [2.52, 2.01, 11.4], [0.5, 9.93, 10.81]]}}, "density": {"method": "The volume that VASP's r²SCAN+rVV10 gave after the learned potential's quench.", "known_error": "It was about 4% under the measured density in 32 chalcogenide glasses and films.", "g_per_cm3": 5.66}, "thermal_conductivity": {"method": "Calculated by the harmonic theory of Allen and Feldman, in r²SCAN+rVV10 without spin, by our plane-wave PAW DFT code. That relaxed the cell's atoms again at its volume, to 0.003 eV/Å, and found its force constants by perturbation theory, at 300 eV and Γ. They were interpolated to 4×4×4 wavevectors, with the long-ranged forces of the Born charges. A mode's diffusivity sums its couplings to the others by the heat flux, and we gave that sum's delta function a Gaussian's standard deviation of 0.32 meV, which is four spacings of the lower half of the modes. The modes have Bose–Einstein statistics, and the structure is frozen at every temperature. Anharmonicity, the long free paths of sound waves, any electrons' heat and a film's interfaces are left out.", "known_error": "It usually reads low, and it failed its check on changes. For about 35 chalcogenide glasses and films at room temperature, it gave a median of about 0.75 of the measured value, and 0.6 to 1.15 for eight in ten. Most bulk selenides read about 0.7, as did Ge₂Sb₂Te₅, the best-measured film, while one laboratory's films and two Te-rich glasses mostly read high. It followed the changes among bulk Ge–Ga–Se glasses, but among like tellurides it did worse than assuming none. Other temperatures are unchecked, and many such glasses soften or crystallise below 600 K.", "at_300_k_w_per_m_k": 0.164, "along_x_y_and_z_at_300_k_w_per_m_k": [0.162, 0.164, 0.165], "by_temperature_w_per_m_k": {"100 K": 0.152, "150 K": 0.159, "200 K": 0.162, "250 K": 0.163, "300 K": 0.164, "400 K": 0.164, "500 K": 0.165, "600 K": 0.165}}, "dielectric_response": {"method": "Perturbation theory in r²SCAN+rVV10 by our DFT code, on one shifted k-point, with the ions' part from the harmonic modes at Γ. One soft mode can dominate that part in a cell.", "known_error": "These weren't checked against measurements, and defect levels in a quenched cell's gap can inflate them. In 99 chalcogenide cells the electronic constant was a median 6% above that of a method in VASP, and the static one 9%. In this cell, the program warned that the k-points may be too few for this response.", "electronic_dielectric_constant": 21.0, "static_dielectric_constant": 38.5, "mean_born_charges_e": {"Ge": 1.97, "In": 3.23, "Te": -2.27}}, "notes_on_the_results": {"remarks": ["1 of the 6 melts showed Bragg peaks at first, and ended amorphous only when cooled again, faster."]}, "run_times": ["r²SCAN+rVV10 relaxation, perturbation theory with a field and Allen–Feldman sums in our DFT code (100 atoms): 983 s on 16 vCPUs (AMD EPYC)."]}